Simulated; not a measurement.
{"film": "amorphous In–Ga–Zn oxide (In:Ga:Zn = 3:1:2)", "defect": "one added H", "method": "Plane-wave PAW DFT in VASP 6.6.1, with the potentials In_d, Ga_d_GW, Zn, O and H, at 450 eV, in a periodic amorphous cell of about 72 metal atoms, made self-consistent at the one k-point (¼, ¼, ¼). Each run begins with a rough one in PBEsol, which in a charged cell gives a BRMIX warning, as it starts from neutral atoms. Every run is a single point at a structure that r²SCAN relaxed in our DFT code, in a cell that a learned potential had quenched. A defect's structure is a minimum from a search about one site. It needn't be the lowest there, nor its charge the stable one. The cell has one defect for about 100 O, and a uniform background cancels any charge. Its O are matched to the perfect film's by the least movement, which also names any vacant site, and a distance from the defect is from the nearest of that site and its H. r²SCAN and LAK are meta-GGAs, and HSE06 is a screened hybrid. A shift is a core electron's binding energy, as XPS sees it, less its element's mean in the perfect cell. An initial-state shift has no hole, and is that of the depth of r²SCAN's 1s level, for the metals too. A shift with the hole comes from the cost in total energy of taking an electron from one atom's O 1s, In 3d, Ga 2p or Zn 2p shell and out of the cell, while the valence electrons relax, without spin, and the atoms and the other core electrons are held. That cost less the 1s level's depth is set against its mean over eight O, or two atoms of that metal, drawn at random from the perfect cell, and the difference is added to the initial-state shift. A defect's cell is aligned with the perfect one on the levels of the half of the atoms that lie furthest from the defect. The atoms described are any hydroxyl's O, the nearest metal to any H on metal and, where electrons are trapped, the nearby metal or pair of metals whose spheres gain most s electrons in r²SCAN. Beside an H, those must also match the metals that hold the electrons in our DFT code. If that leaves no O or no metal, the most changed one is added, which is that within 4 Å whose 1s level the defect moves most, up or down. In, Ga and Zn count as bonded to O within 2.65, 2.35 and 2.5 Å, and to H within 2.45, 2.2 and 2.25, and H to O within 1.3.", "film's_making": "The film is modelled by 7 cubic, periodic and stoichiometric cells of 168 atoms, with no surface and no hydrogen of their own. A learned potential cooled each from a melt, at 10 K/ps from 1,900 to 700 K, at no pressure. 1 more of this film's cells was dropped for beginning to crystallise. r²SCAN relaxed the cells to zero pressure, though a cube keeps a shear stress of about 1 GPa, and aged them: it put a vacancy (neutral, and +2) or a proton at each O, or a hydride beside each metal atom, relaxed, undid that and relaxed again, and kept any form that was over 0.04 eV lower with no O–O or metal–metal bond. A wider search can still find lower ones. A sputtered or ALD film isn't made so, and its structure may differ.", "known_errors": "An initial-state shift can have the wrong sign beside a defect: in our first 450 or so defects, r²SCAN's hole added 0.4 to 1.0 eV at a hydroxyl, and took 0.3 to 1.0 eV from a metal with trapped electrons, 0.2 ± 0.1 from a hydride's metal and 0.1 ± 0.2 from an O beside a vacancy. Beside a charged defect that was alone, with no free carriers, the shifts would be roughly 0.2 eV higher for each positive charge and lower for each negative one, which can be 100% of them, and that isn't added. The few drawn atoms leave the zero of the shifts with a hole unsure by about 0.04 eV, or 8% of a shift of 0.5 eV. In five defects' cells, a cutoff of 600 eV or four k-points moved r²SCAN's shifts by at most 0.01 eV, or 2% of their mean size. Between gases, such shifts were within about 5% of those of PySCF with all electrons, though each metal had only two or three gases. No larger cell was tried, and no second code has repeated a film.", "lab_check": "Against hydroxyls' measured O 1s shifts in eight crystalline hydroxides and oxyhydroxides, r²SCAN's were 14% (0.16 eV) off on average, mostly too small, which passes our bar of 25%. LAK's and HSE06's were 12% off. In amorphous InGaZnO₄, ZnGa₂O₄ and ZnAl₂O₄, seven separations of O 1s from a metal's line, less the same in that metal's own oxide, were 92% (0.23 eV) off in r²SCAN, which misses that bar, though the sources themselves scatter by 0.1 to 0.3 eV. The shifts of metal–metal bonds in GaSe and InSe had the right sign and were 33% too small, but are too few for a test. No shift at a vacancy or a hydride was checked.", "series": "XPS shifts: added H atoms in amorphous In–Ga–Zn oxide (In:Ga:Zn = 3:1:2)", "cell": {"name": "cell 2, site 143", "atoms_with_no_defect": "In36 Ga12 Zn24 O96", "side_Å": 12.87, "film's_density_g/cm³": 6.19}, "charge": "+1", "hydrogen_is": "a hydroxyl", "atoms_within_4_Å_of_the_defect_or_described_below,_by_their_numbers_in_this_cell,_xyz_in_Å": "H 168: 0.00 0.00 0.00; O 118: -0.36 -0.88 0.24; O 143: -1.49 1.51 -0.42; O 94: 1.14 0.71 -1.76; Zn 49: 0.66 -1.88 -1.07; Zn 71: -0.79 0.90 -2.15; Zn 70: 0.82 -1.28 1.95; In 26: -2.59 -0.43 -0.11; In 32: -0.80 1.87 1.75; O 72: 1.10 2.49 0.77; O 151: 0.15 0.31 2.85; O 124: 2.53 -0.59 1.32; Zn 58: 2.56 1.40 1.41; O 109: -2.67 0.78 1.78; O 117: -2.39 -0.33 -2.33; In 29: 2.11 2.54 -1.18; O 135: -0.62 -2.49 -2.42; O 163: 2.45 -1.96 -1.72; Zn 66: 3.60 -1.40 -0.01; O 161: -2.99 -2.50 -0.40; O 113: 0.94 -3.80 -0.36; In 10: 2.53 -0.22 -3.01", "atoms": [{"line": "O 1s of atom 118", "is": "a hydroxyl's O", "neighbours_(and_how_many_O_each_metal_has)": "Zn at 1.94 Å (4 O), Zn at 2.11 Å (4 O), In at 2.30 Å (6 O); H at 0.975 Å", "from_the_defect_Å": 0.98, "in_the_perfect_film": "Zn at 1.91 Å (4 O), Zn at 1.96 Å (4 O), In at 2.21 Å (6 O), In at 2.37 Å (6 O)", "moved_from_there_Å": 0.65, "initial-state_shift_in_r²SCAN_eV": 1.24, "of_which_the_change_from_the_perfect_film_eV": 1.16, "shift_with_the_hole_eV": {"r²SCAN": 1.96, "LAK": 2.11, "HSE06": 2.0}}, {"line": "In 3d of atom 29", "is": "the most changed metal within 4 Å", "neighbours": "O at 2.09, 2.12, 2.15, 2.20 and 2.32 Å; nearest metal Zn at 2.86 Å", "from_the_defect_Å": 3.5, "in_the_perfect_film": "O at 2.09, 2.13, 2.19, 2.23 and 2.31 Å; nearest metal Zn at 2.85 Å", "moved_from_there_Å": 0.04, "initial-state_shift_in_r²SCAN_eV": 0.27, "of_which_the_change_from_the_perfect_film_eV": -0.27, "shift_with_the_hole_eV": {"r²SCAN": 0.22, "LAK": 0.23, "HSE06": 0.25}}], "other_atoms_within_4_Å": {"columns": "the atom (and its neighbours), its distance from the defect in Å, its initial-state shift in r²SCAN, and the change in that from the perfect film, in eV", "rows": ["O 143 (In3Zn) 2.16 -0.27 -0.09", "O 94 (In2Zn, was In2Zn2) 2.21 0.01 -0.45", "Zn 49 (4 O) 2.26 0.32 -0.11", "Zn 71 (4 O) 2.46 0.00 -0.11", "Zn 70 (4 O) 2.47 -0.18 0.08", "In 26 (6 O) 2.62 0.20 0.18", "In 32 (6 O) 2.68 -0.19 0.07", "O 72 (In2Zn2) 2.83 0.04 -0.06", "O 151 (InGaZn) 2.87 -0.43 -0.20", "O 124 (InZn3) 2.92 0.03 0.04", "Zn 58 (4 O) 3.24 -0.25 -0.10", "O 109 (In4) 3.30 0.32 0.03", "O 117 (In2GaZn) 3.35 0.03 0.05", "O 135 (InGaZn2) 3.52 0.26 0.01", "O 163 (InGaZn2) 3.58 0.39 0.02", "Zn 66 (5 O) 3.86 0.14 0.07", "O 161 (In3Zn) 3.92 0.19 0.14", "O 113 (In2GaZn, was In2Ga) 3.93 0.08 0.19", "In 10 (5 O) 3.94 0.20 -0.13"]}, "initial-state_shifts_in_r²SCAN_of_the_cell's_95_O_other_than_a_hydroxyl's": {"mean_change_from_the_perfect_film_of_the_11_within_4_Å_eV": -0.03, "greatest_eV": {"here": 0.91, "at_the_same_sites_in_the_perfect_film": 1.02}, "number_over_+0.8_eV": {"here": 1, "at_the_same_sites_in_the_perfect_film": 1}}, "rough_addition_to_the_shifts_beside_the_defect_if_it_were_alone,_with_no_background_or_free_carriers,_as_a_point_charge_in_the_film's_calculated_static_permittivity_eV": 0.19, "mean_seconds_for_one_hole_on_16_vCPUs,_with_the_last_two_starting_from_r²SCAN's_orbitals": {"the start in PBEsol": 230, "r²SCAN": 352, "LAK": 497, "HSE06": 2688}, "run_times": ["r²SCAN ground state, with core levels and field gradients, in VASP, 2 runs (168 to 169 atoms): 549 to 560 s each on 16 vCPUs (AMD EPYC, Intel Xeon).", "single points with a core hole in r²SCAN, then LAK, then HSE06, in VASP, 2 runs (169 atoms): 3,649 to 3,886 s each on 16 vCPUs (AMD EPYC).", "LAK ground state, with core levels and field gradients, in VASP (169 atoms): 1,713 s on 16 vCPUs (Intel Xeon).", "HSE06 ground state, with core levels and field gradients, in VASP (169 atoms): 2,859 s on 16 vCPUs (AMD EPYC)."]}